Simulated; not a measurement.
{"formula": "SrCaCuF6", "space_group": "C2/c", "property": "magnetic ordering temperature, exchange couplings and magnons", "method": {"name": "r²SCAN+U (U = 3 eV on Cu) fit to collinear orders' energies, with a classical Monte Carlo", "program": "The DFT code and UppASD 6.0.2", "known_error": "Our tests had too few crystals with such spins to give its error."}, "notes": ["These values belong to the calculated collinear order, which may well not be the real one, and another order would have others.", "The couplings are from the energies of collinear orders, with the relaxed crystal held. 15 runs were made, in cells of up to 36 atoms. The k-meshes have 16 to 40 points.", "The Curie–Weiss temperature is much rougher than an ordering temperature, and can have the wrong sign where couplings compete.", "With the same couplings, quantum spins S would have mean-field and Curie–Weiss temperatures (S + 1)/S times as large as these classical ones.", "With a U the couplings and magnons may still be too strong. Classical spins order too low, which can hide that in the temperature.", "The remaining notes are on the crystal's structure and ground state.", "In our tests on five chlorides and bromides, the gap in r²SCAN with a U was up to 1.5 eV too narrow. We have tested no fluoride, whose gap may be several eV too narrow.", "r²SCAN+U can choose the wrong magnetic order, or give one to a crystal that really has none.", "With a U, an order of the d orbitals can distort a crystal far more than it really does."], "caution": "Some of these results are doubtful; see the notes after them.", "structure": {"cell": {"a": 5.478, "b": 9.878, "c": 10.265, "beta": 91.49}, "sites": [["Sr", "4a", 0, 0, 0], ["Ca", "4e", 0, 0.3345, 0.25], ["Cu", "4e", 0, 0.6633, 0.25], ["F", "8f", 0.1464, 0.4925, 0.6371], ["F", "8f", 0.1518, 0.1845, 0.6349], ["F", "8f", 0.2055, 0.1659, 0.1468]], "relaxed_in": "r²SCAN+U (U = 3 eV on Cu)", "starting_structure": "a calculated one from the Alexandria database"}, "values": {"curie_temperature_K": null}, "ground_state": {"method": "r²SCAN+U", "program": "dft", "energy_above_hull_meV_per_atom": 96, "magnetic_order": "ferromagnetic", "kind_of_order_is_decided_in_this_method": false}, "notes_on_the_results": {"notes": ["Without a U, this fit gave KCuF₃ five times its measured temperature, so with spins on Cu none of the figures below is given as a value.", "They are fitted to E = −Σ J e·e over pairs of unit vectors, so a positive J favours parallel spins. There are 6 couplings, out to 8.1 Å, which take in those of longer bonds. The fit misses the energies by 0.00 meV per spin, where those energies span 0.04 meV per spin. The spins are Cu 1.0 μB, by the orders' net moments.", "The chief couplings in meV, each with the first atom's number of such neighbours: Cu–Cu 0.00 (2 at 5.48 Å), 0.00 (4 at 5.65 Å), 0.00 (2 at 6.00 Å), 0.00 (2 at 6.06 Å), 0.00 (2 at 6.12 Å), −0.02 (2 at 8.08 Å).", "All of one atom's couplings add up to: Cu 0.00 meV.", "Cooled in UppASD, the model ends in another collinear order, 0.02 meV per spin below this order. In that state the Cu–Cu pairs at 6.00 Å that are parallel in this order have a mean cosine of −1.00, and the Cu–Cu pairs at 8.08 Å that are parallel in this order have a mean cosine of −1.00.", "In a classical Monte Carlo (UppASD) the cooled state orders at 0.10 K, against 0.17 K in mean field. That state isn't the collinear order that was calculated. The Curie–Weiss temperature is −0.02 K for these classical spins.", "The remaining notes are on the crystal's structure and ground state.", "The crystal's relaxation began in space group P-31c with 18 atoms in the primitive cell, and didn't keep that symmetry.", "The magnetic order is undecided, since the lowest states are too close to rank with confidence.", "The gap depends on the order: in r²SCAN+U and on the same k-points, another state, with opposed spins and no net moment, has a gap that is 0.09 eV wider."]}, "run_times": {"this_property": ["r²SCAN+U single point, 2 runs (18 atoms, 40 k-points, spin-polarised): 20 to 33 s each on 4 vCPUs (AMD EPYC).", "r²SCAN+U single point, 13 runs (36 atoms, spin-polarised): from 14 s (16 k-points) to 22 s (24 k-points) on 16 vCPUs (AMD EPYC), summing to 3.8 min.", "UppASD, classical Heisenberg Monte Carlo temperature scan with the model's ground state (2 spins and 14 couplings per cell, supercells of some thousands of spins): 30 s on 16 vCPUs (AMD EPYC).", "Together these used 72 vCPU-minutes."]}}